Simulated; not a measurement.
{"series": "cyclo[C(CH2CH3)(O)CHCHCHCH]*, on the clean faces of conductors", "what_changes": "the face", "about": "These values are gathered from the members' own records, and the series may have further members that aren't given here. A pair of members is compared in the methods that have both. The methods disagree on it if two put it in opposite orders, each by more than any stated margin, and it's otherwise too close to tell if one is within that margin. Signs are counted likewise. A percentage is null where the mean size is within the margin. Agreement between methods doesn't show that they're right.", "quantities": [{"quantity": "the energy of 7 CH4(g) + H2O(g) → cyclo[C(CH2CH3)(O)CHCHCHCH]* + 10.5 H2(g), in eV", "methods_and_checks": ["Plane-wave PAW DFT. rev-vdW-DF2 made the structures and vibrations, from starts that learned potentials proposed, and r²SCAN+rVV10, optB88-vdW and RPBE are single points on those structures. optB88-vdW is close kin to rev-vdW-DF2, so their agreement shows little, and RPBE has no dispersion, so it binds large fragments too weakly. A star marks what is adsorbed. Each fragment is alone in its cell on a clean face, where a film that grows is crowded and rough. Energies are electronic, with no zero-point energy unless they say so. Against 9 binding energies of H, O and small molecules on Ru, Rh and Ir, derived from measurements, the mean absolute error was 0.33 eV (29% of the mean size) in rev-vdW-DF2, 0.49 (43%) in r²SCAN+rVV10, 0.33 (29%) in optB88-vdW and 0.29 (25%) in RPBE. In rev-vdW-DF2, all of them were too strong. RPBE's error is mostly that of NH₃ and two alkanes, which it binds too weakly or not at all. In rev-vdW-DF2, 7 differences between them of over 0.2 eV (0.61 on average) were 25% off, and 100% had the right sign. So rev-vdW-DF2 missed our pass mark (0.2 eV and 25%, with differences under 50% off and 85% right in sign). Trends between faces are barely tested. No measured case had a halogen, a precursor or a large ligand, or was on Mo or a compound."], "members": [{"member": "Co(0001)", "rev-vdW-DF2": 6.0, "r²SCAN+rVV10": 6.44, "optB88-vdW": 6.05, "RPBE": 9.05}, {"member": "Ir(100)", "rev-vdW-DF2": 4.89, "r²SCAN+rVV10": 5.39, "optB88-vdW": 4.92, "RPBE": 7.8}, {"member": "Ir(111)", "rev-vdW-DF2": 5.52, "r²SCAN+rVV10": 6.1, "optB88-vdW": 5.55, "RPBE": 8.39}, {"member": "Ir(211)", "rev-vdW-DF2": 4.8, "r²SCAN+rVV10": 5.35, "optB88-vdW": 4.83, "RPBE": 7.42}, {"member": "Mo(110)", "rev-vdW-DF2": 4.25, "r²SCAN+rVV10": 4.91, "optB88-vdW": 4.27, "RPBE": 7.09}, {"member": "Ni(111)", "rev-vdW-DF2": 6.16, "r²SCAN+rVV10": 6.8, "optB88-vdW": 6.14, "RPBE": 9.08}, {"member": "Rh(111)", "rev-vdW-DF2": 5.82, "r²SCAN+rVV10": 6.44, "optB88-vdW": 5.81, "RPBE": 8.67}, {"member": "Rh(211)", "rev-vdW-DF2": 5.47, "r²SCAN+rVV10": 6.08, "optB88-vdW": 5.46, "RPBE": 8.3}, {"member": "Ru(0001)", "rev-vdW-DF2": 5.37, "r²SCAN+rVV10": 6.01, "optB88-vdW": 5.42, "RPBE": 8.34}, {"member": "Ru(10-15)", "rev-vdW-DF2": 4.94, "r²SCAN+rVV10": 5.52, "optB88-vdW": 4.94, "RPBE": 7.94}], "agreement": {"margin": 0.05, "all methods but RPBE": {"on_each_member's_sign": {"agree": 10, "disagree": 0}, "on_each_pair's_order": {"agree": 40, "disagree": 0, "too_close_to_tell": 5}}, "all methods": {"on_each_member's_sign": {"agree": 10, "disagree": 0}, "on_each_pair's_order": {"agree": 38, "disagree": 0, "too_close_to_tell": 7}}, "r²SCAN+rVV10 against rev-vdW-DF2": {"on_each_member's_sign": {"agree": 10, "disagree": 0}, "on_each_pair's_order": {"agree": 41, "disagree": 0, "too_close_to_tell": 4}, "mean_difference": 0.582, "mean_absolute_difference_as_percent_of_the_mean_size": 10.9, "mean_absolute_difference_in_changes_between_members_as_percent_of_their_mean_size": 11.1}, "optB88-vdW against rev-vdW-DF2": {"on_each_member's_sign": {"agree": 10, "disagree": 0}, "on_each_pair's_order": {"agree": 42, "disagree": 0, "too_close_to_tell": 3}, "mean_difference": 0.017, "mean_absolute_difference_as_percent_of_the_mean_size": 0.5, "mean_absolute_difference_in_changes_between_members_as_percent_of_their_mean_size": 4.2}, "RPBE against rev-vdW-DF2": {"on_each_member's_sign": {"agree": 10, "disagree": 0}, "on_each_pair's_order": {"agree": 40, "disagree": 0, "too_close_to_tell": 5}, "mean_difference": 2.89, "mean_absolute_difference_as_percent_of_the_mean_size": 54.2, "mean_absolute_difference_in_changes_between_members_as_percent_of_their_mean_size": 18.6}}}]}